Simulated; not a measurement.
{"formula": "Ba3Sc2O5S", "space_group": "P4/mmm", "property": "barrier to an ion's migration", "of": {"ion": "Ba", "charge": 2, "mechanism": "vacancy", "path": "the easiest"}, "method": {"name": "r²SCAN in a supercell, on paths from nudged elastic bands in the learned potential PET-MAD", "program": "The DFT code, with UPET 0.3.1 and ASE 3.30 for the paths", "known_error": "For doubly charged ions in crystals without moments we have compared only four barriers with measurements, which plain r²SCAN missed by 0.1 to 0.3 eV, three of them too low."}, "notes": ["The barrier is the least energy, above the lowest form of one isolated vacancy, at which the hops that were found join into an endless path. The energy to make the vacancy, its binding to other defects, and zero-point motion are left out.", "The supercell has 88 atoms and repeats every 11.7 Å, with the crystal's lattice held. The vacancy is made by removing Ba²⁺, against a uniform background charge, so no polaron goes with it.", "The potential's own figures and the size corrections come from structures that the learned potential PET-MAD relaxed and DFT didn't. The potential was trained on r²SCAN, and has no notion of charge.", "Each energy has its own size correction, for the strain between the defect and its periodic copies, which the potential finds in a cell of 176 atoms. By a sum over point charges, the charge's interaction with its copies makes the barrier too high by about 0.6 eV divided by the static permittivity, which wasn't calculated.", "An element's sites are numbered in the order in which the structure lists them.", "The search follows a limited number of forms and hops, and can miss a lower path.", "Fixed settings of the search for hops, unless a run says otherwise: BFGS relaxes the defect's forms to 0.015 eV/Å or for 150 steps, whichever comes first. Each hop is first relaxed halfway along, in up to 5 of the roomiest ways past the atoms in between. Only hops that may bear on a barrier, and a few more, get a band, by one of those ways. Another way gets one only if its middle lies below that band's top, so a lower way can be missed. A band starts with 5 to 9 images between its ends, and has springs of 1 eV/Å² and the improved tangent. FIRE moves it to 0.3 eV/Å or for 25 steps, and then, with its top image climbing and looser limits for the others, to 0.04 eV/Å or for 80 steps. A band that passes a resting place is split there. A top image that hasn't settled is then moved on its own, by BFGS. A hop is given up if its ends relax to other places, if over 0.12 eV/Å is left on its top image, or if an atom jumps over 2.2 Å between images. In a larger cell BFGS relaxes each form and saddle to 0.01 eV/Å or for 110 steps, with a saddle kept from moving along its unstable mode, or along its band if none is found. It counts as lost there if its fastest atom's distance to one of its 4 nearest neighbours changes by over 0.3 Å. Any band still running 120 minutes into the search is stopped, and so is any relaxation at 180 minutes.", "Fixed settings of the denser bands in PET-MAD: up to 12 hops that still have no saddle, and may decide the easiest path or the barrier that was asked for, get such bands from two starts, and keep the lower. Those have 7 to 35 images between their ends, whatever number the run has set, and springs of 5 eV/Å². FIRE moves them whole for up to 250 steps, and only then do their top images climb, by BFGS. They are given up 220 minutes into the search, and in this potential the search's other two limits on time are 180 minutes longer than usual.", "Fixed settings of DFT's correction of a hop: it takes up to 10 quasi-Newton steps, which start from the potential's force constants and move no atom over 0.2 Å. They end once the next is predicted to change the energy by under 0.02 eV, or 0.06 after the last that is allowed, and that change is added. A saddle whose first forces reach 0.15 eV/Å (rms) is also tested by a step off it, if any step is left.", "The remaining notes are on the crystal's structure and ground state.", "The gap in r²SCAN is typically 20 to 30% too narrow, by our tests."], "values": {"barrier_eV": 1.94, "path_crosses_the_crystal": "in the ab plane", "hops_calculated_in_DFT": [{"between": "Ba2 and Ba2", "length_Å": 4.15, "direction": "along a", "saddle_above_the_lowest_form_eV": 1.94}], "neighbours_of_the_moving_ion": {"at_the_limiting_saddle": "1 O at 2.44 Å and 2 S at 2.93 Å", "nearest_other_atom_there": "Sc at 3.17 Å", "nearest_O_there_had_they_not_moved": "1.88 Å", "nearest_O_when_it_is_on_its_lattice_site": "4 at 2.69 Å"}, "size_correction_in_the_barrier_eV": -0.21, "by_the_learned_potential_alone": {"barrier_eV": 2.08, "energies_along_the_limiting_hop_without_size_correction_eV": [0.19, 0.53, 1.28, 1.97, 2.29, 1.93, 1.22, 0.49, 0.19], "limiting_hop_bows_by_Å": 0.1}}, "structure": {"cell": {"a": 4.145, "c": 11.433}, "sites": [["Ba", "1a", 0, 0, 0], ["Ba", "2g", 0, 0, 0.3479], ["Sc", "2h", 0.5, 0.5, 0.1733], ["O", "1c", 0.5, 0.5, 0], ["O", "4i", 0, 0.5, 0.1979], ["S", "1d", 0.5, 0.5, 0.5]], "relaxed_in": "r²SCAN", "starting_structure": "a calculated one, made by putting other elements into a structure from the Materials Project or the Crystallography Open Database and relaxing it with the learned potential PET-OMat"}, "ground_state": {"method": "r²SCAN", "program": "dft", "energy_above_hull_meV_per_atom": 0, "magnetic_order": "none"}, "notes_on_the_results": {"notes": ["As the potential relaxes it, without DFT, the vacancy is lowest at Ba1. It is 0.17 eV higher at Ba2.", "The search found no way from Ba1 onto the endless path that is as low as the path itself, whose forms lie about 0.2 eV or more above that one. That difference is part of the barrier, which therefore suits vacancies that have had time to settle among their forms. One that is already on the path moves more easily. For the vacancy, DFT's energy is that of a structure which the potential relaxed and DFT didn't, since DFT's forces on it were already small.", "On the potential's vacancy and saddle, r²SCAN found forces of 0.06 eV/Å (rms). Relaxing the saddle in r²SCAN moved atoms by up to 0.05 Å. That took 1 step for the saddle.", "Of 8 candidate hops, the potential has a finished band for 4. The search dropped 4 of the 8 beforehand, for lying over about 5 eV halfway or for sliding to another resting place. With no correction for the cell's size, it has the limiting hop's top at 2.29 eV. The lowest hops that this calculation left to the potential are one from Ba2 to Ba2, of 3.48 Å along c, with its top at 0.72 eV; one from Ba1 to Ba1, of 4.15 Å along a, at 3.45 eV; one from Ba1 to Ba2, of 3.98 Å along c, at 3.58 eV.", "Joining hops into one network in all three directions takes 3.26 eV, by a calculation that rests partly on structures which only the potential relaxed.", "In the supercell the potential has 2.29 eV for the saddle that limits its own easiest path, and on the same structures, with no atom moved, a second potential, PET-OMat, has 1.93 eV."]}, "run_times": {"this_property": ["The learned potential PET-MAD, relaxations and nudged elastic bands for a vacancy's hops, then single points of the smaller cell in PET-OMat (87 atoms, at least 4 paths, minima and saddles relaxed again with 175 atoms): 6.3 min on 16 vCPUs (AMD EPYC).", "The learned potential PET-MAD, finite-difference Hessian to precondition DFT's steps, 2 runs (87 atoms): 2.2 to 2.3 min each on 4 vCPUs (AMD EPYC).", "r²SCAN single point, 3 runs (87 atoms, 1 k-point, charged cell): 29 to 31 s each on 4 vCPUs (AMD EPYC), summing to 89 s.", "Together these used 2.1 vCPU-hours."]}}